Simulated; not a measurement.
{"title": "Selective deposition: binding and first reactions of SiMe₃(NMe₂) [(dimethylamino)trimethylsilane] on β-Si₃N₄(0001) with 6.0 OH and 6.0 NH per nm²", "notation": "A star marks what is bound to the surface. Me is methyl and NMe₂ is dimethylamido.", "series": [{"series": "Selective deposition: SiMe₃(NMe₂) [(dimethylamino)trimethylsilane] on each surface", "what_changes": "the surface"}, {"series": "Selective deposition: each inhibitor on β-Si₃N₄(0001) with 6.0 OH and 6.0 NH per nm²", "what_changes": "the inhibitor"}], "method": {"slab": "The slab was cut from the bulk crystal, with five atomic planes. Its lowest layers are held at the bulk's places, and their cut bonds are capped with H. Its top was annealed with the learned potential PET-MAD-S 1.6, and r²SCAN+rVV10 then chose among several forms. For this record DFT relaxed all but the 60 held atoms of the slab's 150 (Si₄₅N₆₀H₃₆O₉), in a periodic cell of 13.16 by 13.16 Å at 120° (1.50 nm²) that is 30 Å high.", "dft": "Plane-wave PAW DFT, with a cutoff of 540 eV (around which the plane waves fade out), the Γ point alone, Gaussian smearing of 0.01 eV and a dipole correction. Each gas is one molecule in a box, at the same cutoff. Structures were converged on r²SCAN+rVV10's own forces, to 0.03 eV/Å unless a doubt says otherwise, by our optimiser, in which a learned potential only chooses the next point. Each energy is then a single point with a search for lower electronic states, magnetic ones included. The values in HSE06-D3(BJ), optB88-vdW, rev-vdW-DF2 and ωB97M-V are such single points on r²SCAN+rVV10's structures, and not those methods' own minima or saddles.", "search_for_poses": "Poses of the whole molecule were proposed by the learned potential PET-MAD-S 1.6.0 and another learned potential, from 240 starts and by brief heating. DFT relaxed 7 of the lowest. The bound state is the lowest that stayed whole, of those and of the reactions' own starts, and a lower one may exist.", "search_for_reactions": "The sorts of reaction were chosen by rule, from the molecule's groups and the face's sites. Each was searched with the potential PET-MAD (PET-MAD-S 1.6, learned from r²SCAN without spin), with D3(BJ) added, from many docked starts at a few sites of each kind and from the lowest poses, by climbing from half-made bonds and by driving them. A second search with a learned potential proposed further paths. DFT followed the likeliest paths of the likeliest sorts, going by their tops and by how firmly their products are held. A product is its own path's, and a lower one may lie at another site. A saddle has a negative curvature in DFT, and was followed down on both sides. No barrier was searched for between the gas, the bound state and a path's own start. A lower path, or another reaction altogether, may exist.", "warnings": "The optimiser's points go through the program's interface for dynamics, which can warn of a trajectory's energy whenever the search jumps to an unrelated structure. A real change of electronic state at a given structure shows against its single point, and is then listed as a doubt.", "states": "All of these are r²SCAN+rVV10's, unless a key names another method. An atom's number is its place in the cell, and a bonded neighbour is any atom within about 1.3 times the sum of the covalent radii, which at a saddle can be a mere contact. Energies count from the surface before the step, with any arriving gas far away. An imaginary wavenumber is from DFT's curvature along a direction that the optimiser's model gave, so its size is a lower limit. A slab's gap and edges are those of the whole thin slab at its k-points, surface states and underside included, so they aren't the material's own. Where a molecule has no bound empty level, its LUMO is a state of its box. The dipole is the whole cell's, and is positive where its positive end is on top. Lists of vibrations hold the other atoms still, and so can give a smaller imaginary one. Positions are those of the molecule and the atoms that hold it, with the vacuum along +z."}, "known_errors": ["This method's transition states missed our check against measurements: r²SCAN+rVV10 put 18 of 19, mostly of small molecules on silicon and metals, lower against the gas than experiments do, and was off by 0.38 eV on average (76% of their mean size, or 3.7 decades in a rate at 250 °C), and rev-vdW-DF2 by 0.30 eV (59%). A second check judged r²SCAN+rVV10's mean errors by pass marks that we fixed beforehand. Its measurements are mostly of small molecules, and its desorptions mostly of weakly bound ones, near 200 K. The 55 free-energy barriers to desorption from metals were 22% off, mostly too high, which passes, but is no better than guessing one value for all (rev-vdW-DF2 was 30% off, mostly too low, and misses). Without Au and Ag r²SCAN+rVV10's error is 32%, which would miss. The 31 on bare oxides and graphite were 18% off, which passes (rev-vdW-DF2 was 29% off, and misses). The 20 prefactors of desorption were 1.5 decades off, mostly too high, which only just passes, but is no better than guessing one value for all. The 16 free-energy barriers to a first reaction on metals were 26% off, mostly too low, which misses (rev-vdW-DF2 was 26% off, mostly too low, and misses). The 14 free-energy barriers to a layer's decomposition on metals were 51% off, mostly too high, which misses, and is no better than guessing one value for all (rev-vdW-DF2 was 50% off, and misses). The worst was four times too high, in a perfect layer that left its fragments no free site, and 3 more layers gave no value. The 10 chances that a precursor reacts at a collision were 4.2 decades off, too high in 8, which misses, and is no better than guessing one value for all (rev-vdW-DF2 was 4.0 decades off, too high in 8, and misses). About half of those references are our estimates from the dose that saturates a face, whereas the calculation is for its best site. The 12 chances that H₂ or CH₄ reacts at a collision with a metal were 1.6 decades off, too high in 12, which passes (rev-vdW-DF2 was 1.0 decades off, too high in 10, and passes). The 43 full layers' densities were 27% off, which misses. On metals the outcome was right for 42 of 43 molecules that react on heating, and 18 of 27 that leave whole, which misses. Another 5 of its slowest cases hadn't ended. No rate was checked for a precursor of Mo, Ru or Hf, on a native oxide, or for any precursor on a layer.", "In r²SCAN+rVV10, 39 bound states moved by 0.02 eV on average (1% of the binding), and by 0.2 eV at most. The tops of 34 fastest reactions moved by 0.11 eV (11% of the barrier): four were lower by 0.1 to 0.5 eV, and three were higher, the worst by 0.8 and 1.2 eV. Once a slower reaction's top fell by 0.5 eV, which made it the fastest. Both searches share their potentials and their rules for sites, so they can miss the same path.", "Outside the rates, energies are electronic ones, extrapolated to no smearing, with no zero-point, thermal or entropy terms and no spin–orbit coupling. They hold for this slab and coverage, and the slab's size wasn't varied for this case.", "The face is one ideal slab, without steps, defects or impurities other than any that its description names, and it carries one such molecule in each cell.", "These are calculated steps on ideal slabs, and no forecast of whether or where a film grows, even where the methods agree. A rule that we built on such steps called 22 of 50 published cases of selective deposition rightly (44%), where always saying “no selectivity” gets 25.", "The hydroxylated Si₃N₄ slab isn't in its lowest form. The values here count from the slab as it was prepared, unless they say otherwise."], "binding": {"value": {"quantity": "adsorption energy, which is negative where it binds. With its sign turned it's the barrier to desorption, if none lies in the way of adsorption", "eV": {"r²SCAN+rVV10": -0.94, "HSE06-D3(BJ)": -0.99, "optB88-vdW": -1.1, "rev-vdW-DF2": -0.92, "ωB97M-V": -0.89}, "agreement": "The slab's 5 methods with dispersion agree on the sign, and span 0.21 eV, or 22% of r²SCAN+rVV10's value."}, "relaxed_poses_above_the_lowest_in_r²SCAN+rVV10_eV": "0.00, 0.00, 0.00, 0.01, 0.03, 0.07, 0.40. These are the relaxations' own energies, before any search for a lower magnetic state.", "held_by": "1 hydrogen bond between its N and the face's H", "shortest_distances_Å": {"its N to the face's H": 1.51}, "states": {"the surface alone": {"bonded_neighbours_Å": {"H149": "O146 0.97"}, "bader_charges_e": {"H149": 0.61}, "gap_eV": {"r²SCAN+rVV10": 4.69, "HSE06-D3(BJ)": 5.07}, "band_edges_from_the_vacuum_eV": {"r²SCAN+rVV10": {"highest_filled": -6.61, "lowest_empty": -1.92}, "HSE06-D3(BJ)": {"highest_filled": -7.25, "lowest_empty": -2.17}}, "dipole_e_Å": -1.2}, "the free molecule": {"bonded_neighbours_Å": {"Si151": "N165 1.73, C152 1.87, C156 1.87, C160 1.88", "N165": "C164 1.45, C166 1.45, Si151 1.73"}, "bader_charges_e": {"Si151": 3.02, "N165": -1.51}, "homo_lumo_gap_eV": {"r²SCAN+rVV10": 4.76, "HSE06-D3(BJ)": 5.12}}, "the bound molecule": {"bonded_neighbours_Å": {"H149": "O146 1.06", "Si151": "N165 1.78, C152 1.86, C156 1.86, C160 1.87", "N165": "C164 1.47, C166 1.47, Si151 1.78"}, "bader_charges_e": {"H149": 0.62, "Si151": 3.0, "N165": -1.47, "sum over the atoms from the gas": 0.13}, "gap_eV": {"r²SCAN+rVV10": 4.68, "HSE06-D3(BJ)": 5.07}, "dipole_e_Å": -0.44}}, "vibrations": {"method": "r²SCAN+rVV10, harmonic, with imaginary wavenumbers written as negative", "moving_atoms": "C5H16NSi", "zero_point_energy_less_the_reactants_eV": 0.01, "wavenumbers_per_cm": [3110, 3107, 3104, 3103, 3101, 3099, 3096, 3095, 3062, 3038, 3021, 3020, 3018, 2984, 2975, 1996, 1514, 1497, 1492, 1476, 1465, 1455, 1454, 1449, 1446, 1442, 1435, 1430, 1328, 1283, 1275, 1271, 1262, 1219, 1171, 1142, 1086, 1064, 950, 859, 854, 850, 762, 757, 693, 689, 671, 654, 579, 415, 361, 322, 252, 244, 228, 217, 204, 190, 173, 165, 153, 135, 113, 92, 62, 46, 31, 24, 17]}, "positions_Å": "O146 6.67 1.30 14.26; H149 6.98 1.18 15.26; Si151 5.74 1.17 17.50; C152 5.13 2.91 17.27; H153 5.18 3.22 16.22; H154 4.08 2.97 17.56; H155 5.68 3.64 17.87; C156 4.63 -0.03 16.62; H157 3.63 -0.01 17.07; H158 4.97 -1.07 16.66; H159 4.51 0.24 15.57; C160 5.89 0.74 19.31; H161 6.22 -0.29 19.46; H162 4.93 0.86 19.81; H163 6.61 1.39 19.82; C164 8.27 2.18 16.93; N165 7.34 1.07 16.72; C166 8.04 -0.22 16.88; H167 7.78 3.13 16.69; H168 9.14 2.06 16.27; H169 8.64 2.23 17.96; H170 7.36 -1.05 16.68; H171 8.46 -0.33 17.88; H172 8.86 -0.28 16.16"}, "reactions": [{"sort": "exchange of its NMe₂ with the face's O–H", "equation": "O–H* + SiMe₃(NMe₂) → O–SiMe₃* + HNMe₂", "reacting_bonds": {"where_the_path's_search_began": "at an OH bonded to one Si, with that group's own hydrogen", "bonds_to_form": ["H149–N165", "Si151–O146"], "bonds_to_break": ["O146–H149"], "bonds_free_to_break_or_stay": ["Si151–N165"]}, "outcome": "One saddle was found on the path. DFT relaxed another start at this site to a minimum with the by-product still adsorbed, and that gives the products on the surface. No way to it was joined.", "doubts": ["Some of these results are doubtful; see the notes after them."], "clusters": "A value “on a cluster” is the slab's in ωB97M-V, plus the named method's less ωB97M-V's on C5H19NOSi2, which is cut from each structure around the reacting atoms, with H on its 3 cut bonds. A gas is its own cluster. Those runs are the DFT code's, all-electron and scalar-relativistic, with the functionals in x2c-TZVPPall with added diffuse functions, and with no counterpoise correction. CCSD(T) is on restricted Hartree–Fock orbitals, with a frozen core and frozen natural orbitals, in x2c-TZVPPall, and MP2 adds the step to x2c-QZVPPall with diffuse functions, without extrapolating. Whatever the cluster leaves out, such as most of a molecule's binding by dispersion, stays the hybrid's. As a test of the cut, the change from r²SCAN+rVV10 to ωB97M-V in the reaction energy differs by 0.08 eV between cluster and slab, or 8% of that value.", "values": [{"quantity": "barrier, from the bound molecule to the highest saddle", "eV": {"r²SCAN+rVV10": 0.57, "HSE06-D3(BJ)": 0.62, "optB88-vdW": 0.63, "rev-vdW-DF2": 0.68, "ωB97M-V": 0.46}, "agreement": "The slab's 5 methods with dispersion span 0.22 eV, or 39% of r²SCAN+rVV10's value."}, {"quantity": "energy of the highest saddle, from the reactants apart", "eV": {"r²SCAN+rVV10": -0.37, "CCSD(T) on a cluster": -0.43, "HSE06-D3(BJ)": -0.36, "optB88-vdW": -0.47, "rev-vdW-DF2": -0.23, "ωB97M-V": -0.43}, "agreement": "The slab's 5 methods with dispersion agree on the sign, and span 0.24 eV, or 65% of r²SCAN+rVV10's value."}, {"quantity": "reaction energy with all the products on the surface, from the reactants apart", "eV": {"r²SCAN+rVV10": -1.81, "HSE06-D3(BJ)": -1.93, "optB88-vdW": -1.98, "rev-vdW-DF2": -1.73, "ωB97M-V": -1.79}, "agreement": "The slab's 5 methods with dispersion agree on the sign, and span 0.25 eV, or 14% of r²SCAN+rVV10's value."}, {"quantity": "reaction energy with the by-product in the gas, from the reactants apart", "eV": {"r²SCAN+rVV10": -0.99, "CCSD(T) on a cluster": -1.05, "HSE06-D3(BJ)": -1.11, "optB88-vdW": -1.08, "rev-vdW-DF2": -0.93, "ωB97M-V": -1.05}, "agreement": "The slab's 5 methods with dispersion agree on the sign, and span 0.18 eV, or 18% of r²SCAN+rVV10's value."}, {"quantity": "desorption energy of the by-product, which includes the surface's relaxation afterwards, with no barrier searched for", "eV": {"r²SCAN+rVV10": 0.81, "HSE06-D3(BJ)": 0.82, "optB88-vdW": 0.91, "rev-vdW-DF2": 0.8, "ωB97M-V": 0.74}, "agreement": "The slab's 5 methods with dispersion agree on the sign, and span 0.17 eV, or 21% of r²SCAN+rVV10's value."}], "notes": ["Where two minima follow each other on the path, the saddle between them wasn't located. They can differ in conformation or in bonding."], "states": [{"state": "the path's start", "is": "a minimum", "energy_eV": -0.94, "lengths_Å": {"H149–N165": 1.51, "Si151–O146": 3.37, "O146–H149": 1.06, "Si151–N165": 1.78}, "bonded_neighbours_Å": {"O146": "H149 1.06, Si92 1.61", "H149": "O146 1.06", "Si151": "N165 1.78, C152 1.86, C156 1.86, C160 1.87", "N165": "C164 1.47, C166 1.47, Si151 1.78"}, "bader_charges_e": {"O146": -1.53, "H149": 0.61, "Si151": 3.0, "N165": -1.47, "sum over the atoms from the gas": 0.13}, "gap_eV": {"r²SCAN+rVV10": 4.68, "HSE06-D3(BJ)": 5.07}, "dipole_e_Å": -0.44}, {"state": "intermediate 1", "is": "a minimum", "energy_eV": -0.43, "lengths_Å": {"H149–N165": 1.02, "Si151–O146": 1.9, "O146–H149": 2.2, "Si151–N165": 1.98}}, {"state": "the saddle", "is": "a saddle", "energy_eV": -0.37, "lengths_Å": {"H149–N165": 1.01, "Si151–O146": 1.79, "O146–H149": 2.28, "Si151–N165": 2.15}, "angles_deg": {"O146–H149–N165": 95, "Si151–N165–H149": 106, "H149–O146–Si151": 79, "N165–Si151–O146": 81}, "imaginary_wavenumber_per_cm": 55, "bonded_neighbours_Å": {"O146": "Si92 1.60, Si151 1.79", "H149": "N165 1.01", "Si151": "O146 1.79, C152 1.88, C156 1.91, C160 1.93, N165 2.15", "N165": "H149 1.01, C164 1.47, C166 1.48, Si151 2.15"}, "bader_charges_e": {"O146": -1.68, "H149": 0.39, "Si151": 3.01, "N165": -1.16}, "gap_eV": {"r²SCAN+rVV10": 4.68, "HSE06-D3(BJ)": 5.05}, "dipole_e_Å": -0.73}, {"state": "the path's end", "is": "a minimum", "energy_eV": -1.5, "lengths_Å": {"H149–N165": 1.01, "Si151–O146": 1.67, "O146–H149": 6.4, "Si151–N165": 5.6}, "bonded_neighbours_Å": {"O146": "Si92 1.62, Si151 1.67", "H149": "N165 1.01", "Si151": "O146 1.67, C160 1.86, C152 1.86, C156 1.86", "N165": "H149 1.01, C166 1.46, C164 1.46"}, "bader_charges_e": {"O146": -1.7, "H149": 0.36, "Si151": 3.05, "N165": -1.05}, "gap_eV": {"r²SCAN+rVV10": 4.28, "HSE06-D3(BJ)": 4.75}, "dipole_e_Å": -0.69}, {"state": "the surface after the step", "is": "a minimum", "lengths_Å": {"Si151–O146": 1.67}, "bonded_neighbours_Å": {"O146": "Si92 1.62, Si151 1.67", "Si151": "O146 1.67, C160 1.86, C152 1.86, C156 1.86"}, "bader_charges_e": {"O146": -1.7, "Si151": 3.05}, "gap_eV": {"r²SCAN+rVV10": 4.69, "HSE06-D3(BJ)": 5.07}, "band_edges_from_the_vacuum_eV": {"r²SCAN+rVV10": {"highest_filled": -6.18, "lowest_empty": -1.49}, "HSE06-D3(BJ)": {"highest_filled": -6.81, "lowest_empty": -1.74}}, "dipole_e_Å": -0.85}, {"state": "the leaving gas", "is": "a molecule of C₂H₇N", "lengths_Å": {"H149–N165": 1.01}, "bonded_neighbours_Å": {"H149": "N165 1.01", "N165": "H149 1.01, C166 1.45, C164 1.45"}, "bader_charges_e": {"H149": 0.34, "N165": -1.03}, "homo_lumo_gap_eV": {"r²SCAN+rVV10": 5.15, "HSE06-D3(BJ)": 5.6}}, {"state": "the products together on the surface", "bonded_neighbours_Å": {"O146": "Si92 1.61, Si151 1.65", "H149": "N165 1.02", "Si151": "O146 1.65, C152 1.86, C160 1.86, C156 1.86", "N165": "H149 1.02, C164 1.46, C166 1.46"}, "bader_charges_e": {"O146": -1.7, "H149": 0.39, "Si151": 3.06, "N165": -1.07}, "gap_eV": {"r²SCAN+rVV10": 4.68, "HSE06-D3(BJ)": 5.07}, "dipole_e_Å": -0.39}], "vibrations_at_its_top": {"method": "r²SCAN+rVV10, harmonic, with imaginary wavenumbers written as negative", "moving_atoms": "C5H16NOSi", "zero_point_energy_less_the_reactants_eV": 0.15, "wavenumbers_per_cm": [3493, 3156, 3135, 3112, 3109, 3106, 3099, 3092, 3090, 3080, 3074, 3028, 3025, 3021, 3008, 3002, 1512, 1502, 1498, 1486, 1476, 1471, 1459, 1455, 1454, 1450, 1447, 1438, 1426, 1291, 1281, 1273, 1258, 1235, 1130, 1073, 1033, 1020, 922, 896, 875, 839, 821, 789, 743, 690, 674, 617, 602, 467, 442, 396, 361, 352, 315, 292, 286, 266, 252, 233, 211, 203, 191, 178, 165, 154, 121, 81, 69, 62, 46, -59]}, "positions_Å": {"the saddle": "Si92 7.71 1.35 13.05; O146 6.80 1.26 14.36; H149 8.89 1.08 15.29; Si151 6.41 1.30 16.11; C152 6.14 3.15 16.29; H153 6.61 3.73 15.49; H154 5.07 3.36 16.24; H155 6.50 3.53 17.25; C156 4.83 0.27 15.76; H157 4.03 0.60 16.42; H158 5.01 -0.78 16.00; H159 4.45 0.30 14.73; C160 6.42 0.74 17.95; H161 6.50 -0.34 18.09; H162 5.44 1.02 18.34; H163 7.16 1.22 18.59; C164 9.19 2.31 16.85; N165 8.56 1.13 16.24; C166 9.06 -0.12 16.86; H167 8.91 3.21 16.31; H168 10.28 2.20 16.84; H169 8.86 2.41 17.88; H170 8.58 -0.98 16.40; H171 8.86 -0.11 17.93; H172 10.14 -0.19 16.70", "the surface after the step": "Si92 7.72 1.36 13.02; O146 6.73 1.30 14.29; Si151 6.64 1.30 15.96; C152 6.46 3.06 16.53; H153 7.30 3.68 16.23; H154 5.54 3.50 16.14; H155 6.40 3.10 17.62; C156 5.11 0.32 16.37; H157 4.94 0.31 17.45; H158 5.20 -0.73 16.06; H159 4.22 0.74 15.90; C160 8.18 0.50 16.64; H161 8.28 -0.53 16.30; H162 8.15 0.50 17.73; H163 9.08 1.04 16.33"}, "notes_on_the_results": {"doubts": ["O146–H149 parted between the path's start and intermediate 1, where no saddle was located, so the saddles given are those of other parts of the step.", "Intermediate 1 lies 0.51 eV above the path's start. No path up to it was converged, so a higher saddle may lie there."]}}], "other_sorts_that_were_searched": [{"sort": "exchange of its NMe₂ with the face's N–H", "equation": "N–H* + SiMe₃(NMe₂) → N–SiMe₃* + HNMe₂", "outcome": "The potential ranked it behind those above, so DFT didn't follow it."}], "rates": {"about": "Rates are by transition-state theory, from each named method's energies on r²SCAN+rVV10's structures, with a value for each temperature. The spread is the range of the methods' logarithms. rev-vdW-DF2 and optB88-vdW are close kin, so their agreement shows little. Gases are ideal, with their translation, rigid rotation, symmetry number and spin. Calculated vibrations are r²SCAN+rVV10's harmonic ones, of the whole molecule and of the surface's light atoms that it engages. A small imaginary one counts as real, and any under 50 cm⁻¹ is raised to that. Every site is taken to cover 0.2 nm², to match the calculated one, to ignore its neighbours and to trap each molecule that strikes it while it's empty. Desorption follows from that by detailed balance. “At once” marks a constant over kT/h, about 10¹³ s⁻¹, where this theory fails and no spread is given. A reaction's rate is how fast an unreacted site is converted for good, if that were its only reaction. A product can fall back until its by-product leaves, or until a further step uses it up, which is assumed to take a second. Only the time that a site spends unreacted is counted, so a rate can exceed that step's. The rate includes the wait for a molecule, so it can't exceed the collisions, and methods that all reach that limit may still differ on the barrier. Tunnelling, other conformers and a weakly bound molecule's free gliding are left out, so the spread isn't the whole error. These are single steps on an ideal face, and not rates of growth.", "celsius": [150, 250, 350, 450], "gas_pressure_Pa": 10, "log10_collisions_with_a_site_per_second": [4.4, 4.3, 4.3, 4.3], "the_whole_molecule": {"vibrations": "calculated", "entropy_of_adsorption_J_per_mol_K_at_250_C_and_1_bar": -184, "desorption": {"log10_prefactor_per_second_at_250_C": 17.7, "arrhenius_activation_energy_eV_at_250_C": {"r²SCAN+rVV10": 0.87, "rev-vdW-DF2": 0.84, "optB88-vdW": 1.02, "HSE06-D3(BJ)": 0.91, "ωB97M-V": 0.82}, "log10_rate_constant_per_second": {"r²SCAN+rVV10": [7.4, 9.4, 10.7, 11.6], "rev-vdW-DF2": [7.6, 9.6, 10.9, 11.8], "optB88-vdW": [5.5, 7.9, 9.4, 10.5], "HSE06-D3(BJ)": [6.8, 8.9, 10.3, 11.3], "ωB97M-V": [7.9, 9.8, 11.1, 11.9], "spread": [2.4, 1.9, 1.7, 1.4]}}, "log10_share_of_sites_taken_if_it_did_not_react": {"r²SCAN+rVV10": [-3.0, -5.0, -6.4, -7.4], "rev-vdW-DF2": [-3.3, -5.3, -6.6, -7.5], "optB88-vdW": [-1.2, -3.5, -5.1, -6.3], "HSE06-D3(BJ)": [-2.5, -4.6, -6.0, -7.0], "ωB97M-V": [-3.5, -5.5, -6.8, -7.7], "spread": [2.3, 2.0, 1.7, 1.4]}}, "reactions": [{"equation": "O–H* + SiMe₃(NMe₂) → O–SiMe₃* + HNMe₂", "vibrations": "calculated", "over_its_transition_state_from_the_bound_molecule": {"log10_prefactor_per_second_at_250_C": 10.7, "arrhenius_activation_energy_eV_at_250_C": {"r²SCAN+rVV10": 0.68, "rev-vdW-DF2": 0.79, "optB88-vdW": 0.73, "HSE06-D3(BJ)": 0.73, "ωB97M-V": 0.56}, "log10_rate_constant_per_second": {"r²SCAN+rVV10": [2.6, 4.2, 5.2, 6.0], "rev-vdW-DF2": [1.3, 3.1, 4.3, 5.2], "optB88-vdW": [1.9, 3.6, 4.8, 5.6], "HSE06-D3(BJ)": [2.0, 3.7, 4.8, 5.6], "ωB97M-V": [4.0, 5.3, 6.1, 6.7], "spread": [2.7, 2.2, 1.8, 1.5]}}, "log10_reverse_rate_constant_per_second": {"r²SCAN+rVV10": [-7.5, -4.1, -1.7, -0.1], "rev-vdW-DF2": [-8.2, -4.7, -2.2, -0.5], "optB88-vdW": [-8.4, -4.8, -2.4, -0.6], "HSE06-D3(BJ)": [-9.0, -5.3, -2.8, -1.0], "ωB97M-V": [-6.5, -3.2, -1.1, 0.5], "spread": [2.5, 2.1, 1.7, 1.5]}, "desorption_of_its_by_product": {"log10_prefactor_per_second_at_250_C": 16.5, "arrhenius_activation_energy_eV_at_250_C": {"r²SCAN+rVV10": 0.72, "rev-vdW-DF2": 0.71, "optB88-vdW": 0.82, "HSE06-D3(BJ)": 0.73, "ωB97M-V": 0.65}, "log10_rate_constant_per_second": {"r²SCAN+rVV10": [7.8, 9.5, 10.6, 11.4], "rev-vdW-DF2": [8.0, 9.6, 10.7, 11.5], "optB88-vdW": [6.7, 8.6, 9.9, 10.7], "HSE06-D3(BJ)": [7.7, 9.4, 10.5, 11.3], "ωB97M-V": [8.7, 10.2, 11.2, 11.9], "spread": [2.0, 1.6, 1.3, 1.2]}}, "log10_chance_that_a_colliding_molecule_reacts_before_it_leaves": {"r²SCAN+rVV10": [-4.7, -5.2, -5.5, -5.6], "rev-vdW-DF2": [-6.4, -6.5, -6.6, -6.6], "optB88-vdW": [-3.6, -4.2, -4.7, -5.0], "HSE06-D3(BJ)": [-4.8, -5.2, -5.5, -5.7], "ωB97M-V": [-4.0, -4.6, -4.9, -5.2], "spread": [2.8, 2.3, 1.9, 1.6]}, "log10_rate_per_site_per_second": {"r²SCAN+rVV10": [-0.4, -0.9, -1.2, -1.4], "rev-vdW-DF2": [-2.0, -2.2, -2.3, -2.3], "optB88-vdW": [0.8, 0.1, -0.4, -0.7], "HSE06-D3(BJ)": [-0.4, -0.9, -1.2, -1.4], "ωB97M-V": [0.4, -0.2, -0.7, -0.9], "spread": [2.8, 2.3, 1.9, 1.6]}}]}, "notes_on_the_results": {"doubts": ["The crystal's own narrow channels run straight through the slab, to its held back. Its lowest empty level lies at its back."]}, "run_times": ["placing of the adsorbate's starts, by geometry alone: 7 s on 4 vCPUs (AMD EPYC).", "relaxations with a learned potential, and not DFT, 2 runs (172 atoms): 2 to 71 s each on one shared H100.", "anneals by molecular dynamics, and relaxations with a learned potential, and not DFT, 2 runs (162 to 172 atoms): 38 to 70 s each on one shared H100.", "search for poses with the learned potential PET-MAD-S 1.6.0 and D3 (172 atoms): 2,249 s on 16 vCPUs (AMD EPYC).", "r²SCAN+rVV10 relaxation, with the learned potential PET-MAD choosing the steps, 13 runs (150 to 172 atoms): 40 to 152 s each on 16 vCPUs (AMD EPYC).", "r²SCAN+rVV10 single point, with a search for lower electronic states, 11 runs (150 to 172 atoms): 46 to 101 s each on 16 vCPUs (AMD EPYC, Intel Xeon).", "r²SCAN+rVV10 relaxation of a molecule in the DFT code, with the learned potential PET-MAD choosing the steps, 2 runs (10 to 22 atoms): 37 to 39 s each on 8 vCPUs (AMD EPYC).", "r²SCAN+rVV10 single point of a molecule in the DFT code, with a search for lower electronic states, 2 runs (10 to 22 atoms): 38 to 39 s each on 8 vCPUs (AMD EPYC).", "search for the step's paths with the learned potential PET-MAD and D3(BJ), 2 runs (172 atoms): 5,551 to 11,280 s each on 16 vCPUs (AMD EPYC).", "first guesses at the step's saddles with the learned potential PET-MAD and D3(BJ), 2 runs (172 atoms): 450 to 530 s each on 16 vCPUs (AMD EPYC, Intel Xeon).", "searches for saddles and their ends with a learned potential, and not DFT, 5 runs (172 atoms): 9 to 260 s each on one shared H100.", "turning groups about their bonds, with no energies: 3 s on 4 vCPUs (Intel Xeon).", "checks of the proposed structures with the learned potential PET-MAD and D3(BJ) (172 atoms): 216 s on 8 vCPUs (Intel Xeon).", "r²SCAN+rVV10 search for saddles and their ends in the DFT code, with the learned potential PET-MAD choosing the steps, 2 runs (172 atoms): 1,628 to 3,458 s each on 16 vCPUs (AMD EPYC).", "rev-vdW-DF2 single point of a molecule in the DFT code, with a search for lower electronic states, 2 runs (10 to 22 atoms): 22 to 28 s each on 8 vCPUs (AMD EPYC).", "optB88-vdW single point of a molecule in the DFT code, with a search for lower electronic states, 2 runs (10 to 22 atoms): 22 to 27 s each on 8 vCPUs (AMD EPYC).", "HSE06-D3(BJ) single point of a molecule in the DFT code, with a search for lower electronic states (22 atoms): 11 s on one H200.", "ωB97M-V single point of a molecule in the DFT code, with a search for lower electronic states (22 atoms): 17 s on one H200.", "HSE06-D3(BJ) single point of a molecule in the DFT code, with a search for lower electronic states (10 atoms): 34 s on 8 vCPUs (AMD EPYC).", "ωB97M-V single point of a molecule in the DFT code, with a search for lower electronic states (10 atoms): 81 s on 8 vCPUs (AMD EPYC).", "rev-vdW-DF2 single point, with a search for lower electronic states, 3 runs (150 to 172 atoms): 41 to 57 s each on 16 vCPUs (AMD EPYC).", "optB88-vdW single point, with a search for lower electronic states, 3 runs (150 to 172 atoms): 40 to 70 s each on 16 vCPUs (AMD EPYC, Intel Xeon).", "HSE06-D3(BJ) single point, with a search for lower electronic states (150 atoms): 17 s on one H200.", "ωB97M-V single point, with a search for lower electronic states, 2 runs (150 to 172 atoms): 26 to 33 s each on one H200.", "rev-vdW-DF2 single points on 4 structures in the DFT code, with a search for lower electronic states (172 atoms): 286 s on 16 vCPUs (AMD EPYC).", "optB88-vdW single points on 4 structures in the DFT code, with a search for lower electronic states (172 atoms): 263 s on 16 vCPUs (AMD EPYC).", "HSE06-D3(BJ) single points on 4 structures in the DFT code, with a search for lower electronic states (172 atoms): 66 s on one H100.", "ωB97M-V single points on 4 structures in the DFT code, with a search for lower electronic states (172 atoms): 127 s on one H200.", "r²SCAN+rVV10 force constants by finite differences in the DFT code, 12 runs (150 to 172 atoms): 84 to 1,853 s each on 16 vCPUs (AMD EPYC, Intel Xeon).", "r²SCAN+rVV10 force constants by finite differences in the DFT code, 2 runs (10 to 22 atoms): 331 to 930 s each on 8 vCPUs (AMD EPYC).", "HSE06-D3(BJ) single point, with a search for lower electronic states (172 atoms): 18 s on one H100.", "single points of a molecule or a capped cluster in HSE06-D3(BJ), ωB97M-V, r²SCAN+rVV10, in a triple-zeta basis, in the DFT code, 7 runs (6 to 28 atoms): 6 to 31 s each on 8 vCPUs (AMD EPYC).", "CCSD(T) of a molecule or a capped cluster in a triple-zeta basis, with MP2 in a quadruple-zeta one, in the DFT code, 2 runs (6 to 10 atoms): 12 to 18 s each on 8 vCPUs (AMD EPYC).", "CCSD(T) of a molecule or a capped cluster in a triple-zeta basis, with MP2 in a quadruple-zeta one, in the DFT code, 5 runs (18 to 28 atoms): 46 to 288 s each on 16 vCPUs (AMD EPYC).", "HSE06-D3(BJ) single point, with a search for lower electronic states (172 atoms): 314 s on 16 vCPUs (Intel Xeon).", "ωB97M-V single point, with a search for lower electronic states (172 atoms): 1,644 s on 16 vCPUs (Intel Xeon)."]}